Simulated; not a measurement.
{"formula": "La2Rh5Cu2Sb", "space_group": "P4/mbm", "property": "relaxed structure and formation energy", "method": {"name": "r²SCAN", "program": "dft", "known_error": "On alloys and other crystals with few anions or none in our tests, it missed measured formation enthalpies by 0.05 eV per atom and volumes by 1.5% on average. Its competing phases and elements may have used any of our builds. Put on one zero, their energies agreed within 0.13 meV per atom in nine of ten, but about one magnetic run in fifty ended in another state."}, "notes": ["A learned potential took the relaxation's first steps, and DFT finished it. No distortion of lower symmetry was looked for, except any that an order of spins or orbitals brings, so the crystal may be unstable against one.", "The values with spin–orbit coupling rest on a further run, with no atom moved. All the others leave it out.", "The hull is built from a list of measured and predicted phases of these elements, in the same method. Most of those were relaxed by a learned potential and then loosely by DFT, which in a few left the potential's cell as it was.", "In our tests the cohesive energies of 22 transition metals missed by 0.4 eV per atom on average, and a compound carries its elements' errors in proportion.", "The states at the Fermi level are averaged over about 0.1 eV.", "A label such as Rh1 counts that element's sites, in the structure's order.", "The formation energy is relative to double hcp La, fcc Rh, fcc Cu and rhombohedral Sb.", "Our list of phases has no other structure of this formula, so none was compared."], "values": {"formation_energy_eV_per_atom": -0.539, "energy_above_hull_meV_per_atom": 40, "cohesive_energy_eV_per_atom": 5.08, "band_gap_eV": 0.0, "states_at_fermi_level_per_eV_per_atom": 0.68, "unenhanced_sommerfeld_coefficient_mJ_per_K2_per_mol_of_atoms": 1.6, "density_g_per_cm3": 9.98, "volume_Å3_per_atom": 17.32, "magnetic_order": "none", "formation_energy_with_spin_orbit_eV_per_atom": -0.538, "band_gap_with_spin_orbit_eV": 0.0, "states_at_fermi_level_with_spin_orbit_per_eV_per_atom": 0.68, "dimensions_of_bonding": 3, "is_polar": false, "nearest_neighbours_Å": {"Rh–Cu": 2.52, "La–Cu": 2.74, "Rh–Sb": 2.84}, "neighbours": {"La": "3 Cu (1 at 2.74 and 2 at 2.87 Å), 10 Rh (2 at 3.03, 4 at 3.12 and 4 at 3.20 Å), 2 Sb at 3.52 Å and 2 La at 3.81 Å", "Rh1": "4 Cu at 2.52 Å, 4 Rh at 2.85 Å and 4 La at 3.03 Å", "Rh2": "2 Cu at 2.54 Å (97° apart), 2 Sb at 2.84 Å, 4 Rh (1 at 2.85, 2 at 2.97 and 1 at 2.99 Å) and 4 La (2 at 3.12 and 2 at 3.20 Å)", "Cu": "6 Rh (2 at 2.52 and 4 at 2.54 Å) and 3 La (1 at 2.74 and 2 at 2.87 Å)", "Sb": "8 Rh at 2.84 Å and 4 La at 3.52 Å"}, "shortest_distances_of_other_pairs_Å": {"Cu–Cu": 3.3, "Cu–Sb": 3.78, "Sb–Sb": 3.81}, "lowest_mixture_of_other_formulas": [{"formula": "La3Rh7Cu2", "space_group": "R-3m", "share_of_atoms": 0.6, "formation_energy_eV_per_atom": -0.554, "structure_is_from": "Alexandria"}, {"formula": "LaRh3Sb2", "space_group": "C2/m", "share_of_atoms": 0.3, "formation_energy_eV_per_atom": -0.821, "structure_is_from": "Alexandria"}, {"formula": "Cu", "share_of_atoms": 0.1}], "energy_above_that_mixture_meV_per_atom": 40}, "structure": {"cell": {"a": 9.529, "c": 3.815}, "sites": [["La", "4g", 0.1742, 0.6742, 0], ["Rh", "2c", 0, 0.5, 0.5], ["Rh", "8j", 0.0687, 0.2094, 0.5], ["Cu", "4g", 0.3774, 0.8774, 0], ["Sb", "2a", 0, 0, 0]], "relaxed_in": "r²SCAN", "before_relaxation": {"source": "a calculated one from the Alexandria database", "space_group": "P4/mbm", "cell": {"a": 9.597, "c": 3.856}, "sites": [["La", "4g", 0.1741, 0.6741, 0], ["Rh", "2c", 0, 0.5, 0.5], ["Rh", "8j", 0.0691, 0.209, 0.5], ["Cu", "4g", 0.3775, 0.8775, 0], ["Sb", "2a", 0, 0, 0]]}}, "notes_on_the_results": {"notes": ["No lower state came from starting with parallel or opposed spins."]}, "run_times": {"relaxation_and_ground_state": ["The learned potential PET-MAD, first guess at the structure, which DFT may not use (20 atoms): 13 s on 4 vCPUs (AMD EPYC).", "r²SCAN single point, 7 runs (20 atoms): from 31 s (90 k-points, light settings) to 69 s (90 k-points, spin-polarised, light settings) on 4 vCPUs (Intel Xeon), summing to 6.0 min.", "r²SCAN single point, 5 runs: from 14 s (20 atoms, 252 k-points) to 33 s (20 atoms, 90 k-points, spin-polarised, light settings) on 16 vCPUs (Intel Xeon), summing to 2.0 min.", "r²SCAN relaxation, 2 runs (20 atoms): 22 s (108 k-points, 5 steps) and 22 s (252 k-points, 4 steps) on 16 vCPUs (Intel Xeon).", "r²SCAN single point with band energies (20 atoms, 126 k-points, bands at 96 k-points): 33 s on 16 vCPUs (Intel Xeon).", "r²SCAN single point with density of states (20 atoms, 72 k-points, 576-point k-mesh for the density of states): 27 s on 16 vCPUs (Intel Xeon).", "r²SCAN+SOC single point with density of states (20 atoms, 72 k-points, 576-point k-mesh for the density of states): 64 s on 16 vCPUs (Intel Xeon).", "Together these used 1.7 vCPU-hours."]}}